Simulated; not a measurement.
{"formula": "CePrH2Cl4", "space_group": "P-6m2", "property": "relaxed structure and formation energy", "method": {"name": "r²SCAN+rVV10", "program": "our DFT code", "known_error": "On layered crystals in our tests, it missed measured formation enthalpies by 0.08 eV per atom and volumes by 1.9% on average. Its competing phases and elements may have used any of our builds. Put on one zero, their energies agreed within 0.13 meV per atom in nine of ten, but about one magnetic run in fifty ended in another state."}, "notes": ["A learned potential took the relaxation's first steps, and DFT finished it. No distortion of lower symmetry was looked for, except any that an order of spins or orbitals brings, so the crystal may be unstable against one.", "The hull is built from a list of measured and predicted phases of these elements, in the same method. Most of those were relaxed by a learned potential and then loosely by DFT, which in a few left the potential's cell as it was.", "The formation energy leaves out zero-point energy, which matters with so much hydrogen.", "A label such as H1 counts that element's sites, in the structure's order.", "Our list of phases has no other structure of this formula, so none was compared.", "Pr is calculated as trivalent, with its 4f electrons held in the core, so their moment and levels are left out. Its PAW file is pslibrary's, regenerated with an added f projector that was set by agreement with VASP.", "Holding 4f in the core leaves false steps in formation energy from one lanthanide to the next. The energy above the hull mostly cancels these steps. r²SCAN leaves the 4f electron of trivalent Ce at the Fermi level, which can make an insulator a metal. A partly filled 4f shell has several states in r²SCAN, and a calculation can end in one that is up to 0.1 eV per atom above the lowest. A frozen 4f shell overstates the lanthanides' contraction. In our r²SCAN tests against measured cells, insulators' volumes were typically 2% too large with Pr or Nd and 1 to 2% too small with Dy to Tm, against 0.5% too large with Y, La or Lu.", "Its gap is called direct or indirect in the zone of the magnetic cell, which is 4 times as large as the crystal's primitive cell and folds its bands.", "r²SCAN+rVV10 can choose the wrong magnetic order, or give one to a crystal that really has none.", "The moment on Ce is the spin alone, without the orbital moment, which opposes the spin and is usually larger."], "caution": "Some of these results are doubtful; see the notes after them.", "structure": {"cell": {"a": 3.961, "c": 12.887}, "sites": [["Ce", "1a", 0, 0, 0], ["Pr", "1b", 0, 0, 0.5], ["H", "1c", "1/3", "2/3", 0], ["H", "1f", "2/3", "1/3", 0.5], ["Cl", "2h", "1/3", "2/3", 0.3614], ["Cl", "2i", "2/3", "1/3", 0.1377]], "relaxed_in": "r²SCAN+rVV10", "before_relaxation": {"source": "a calculated one from the Open Quantum Materials Database", "space_group": "P-6m2", "cell": {"a": 3.987, "c": 13.361}, "sites": [["Ce", "1a", 0, 0, 0], ["Pr", "1b", 0, 0, 0.5], ["H", "1c", "1/3", "2/3", 0], ["H", "1f", "2/3", "1/3", 0.5], ["Cl", "2h", "1/3", "2/3", 0.3665], ["Cl", "2i", "2/3", "1/3", 0.1339]]}}, "values": {"formation_energy_eV_per_atom": -2.084, "energy_above_hull_meV_per_atom": 0, "band_gap_eV": 0.95, "gap_is_direct": true, "least_direct_gap_eV": 0.95, "density_g_per_cm3": 4.03, "volume_Å3_per_atom": 21.89, "magnetic_order_without_the_4f_moments_of_Pr": "antiferromagnetic", "kind_of_order_is_decided_in_this_method": false, "net_moment_without_the_4f_moments_of_Pr_μB_per_formula_unit": 0.0, "dimensions_of_bonding": 2, "is_polar": false, "nearest_neighbours_Å": {"Ce–H": 2.29, "Pr–H": 2.29, "Ce–Cl": 2.89, "Pr–Cl": 2.9}, "neighbours": {"Ce": "3 H at 2.29 Å and 6 Cl at 2.89 Å", "Pr": "3 H at 2.29 Å and 6 Cl at 2.90 Å", "H1": "3 Ce at 2.29 Å", "H2": "3 Pr at 2.29 Å", "Cl1": "3 Pr at 2.90 Å", "Cl2": "3 Ce at 2.89 Å"}, "shortest_distances_of_other_pairs_Å": {"Ce–Ce": 3.96, "Pr–Pr": 3.96}, "lowest_mixture_of_other_formulas": [{"formula": "CeHCl2", "space_group": "P6_3/mmc", "share_of_atoms": 0.5, "formation_energy_eV_per_atom": -2.076, "structure_is_from": "OQMD"}, {"formula": "PrHCl2", "space_group": "P6_3/mmc", "share_of_atoms": 0.5, "formation_energy_eV_per_atom": -2.092, "structure_is_from": "OQMD"}], "energy_above_that_mixture_meV_per_atom": 0}, "notes_on_the_results": {"notes": ["Through its 3 H and 6 Cl, Ce shares faces with 6 Ce. Through its 3 H and 6 Cl, Pr shares faces with 6 Pr.", "The strongest bonds, judged by their lengths, form layers, and the shortest contact between those is Cl–Cl at 3.68 Å.", "The formation energy is relative to fcc Ce, double hcp Pr, H₂ molecules and Cl₂ molecules.", "The magnetic order is undecided, since the states that were compared may fill their orbitals differently.", "Beside the open 4f shell of trivalent Ce, the gap in r²SCAN+rVV10 usually opens at the 4f levels, and one of this size was typically a third of HSE06's in our tests."]}, "run_times": {"relaxation_and_ground_state": ["The learned potential PET-OMat, first guess at the structure, which DFT may not use (8 atoms): 13 s on 4 vCPUs (AMD EPYC).", "Our DFT code, r²SCAN+rVV10 single point, 7 runs (spin-polarised): from 33 s (8 atoms, 98 k-points, light settings) to 1.8 min (16 atoms, 48 k-points, light settings) on 4 vCPUs (Intel Xeon), summing to 8.2 min.", "Our DFT code, r²SCAN+rVV10 single point (32 atoms, 24 k-points, spin-polarised, light settings): 61 s on 16 vCPUs (Intel Xeon).", "Our DFT code, r²SCAN+rVV10 relaxation, 7 runs (spin-polarised): from 26 s (8 atoms, 192 k-points, 2 steps) to 10 min (32 atoms, 32 k-points, 8 steps) on 16 vCPUs (Intel Xeon), summing to 21 min.", "Our DFT code, r²SCAN+rVV10 single point (8 atoms, 98 k-points, light settings): 9 s on 4 vCPUs (Intel Xeon).", "Our DFT code, r²SCAN+rVV10 single point with band energies, 2 runs (32 atoms, 64 k-points, spin-polarised): 4.0 min (bands at 20 k-points) and 5.0 min (bands at 63 k-points) on 16 vCPUs.", "Together these used 8.9 vCPU-hours."]}}